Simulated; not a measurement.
{"formula": "RbKCdCl4", "space_group": "I4mm", "property": "band gap", "method": {"name": "HSE06, without phonons or spin–orbit coupling, but for the values that name the coupling", "program": "dft"}, "notes": ["Coordinates of k are in the reciprocal axes of the conventional cell."], "values": {"band_gap_eV": 4.62, "gap_type": "indirect", "valence_top_at": "zone-boundary point k = (0.5, 0.5, 0.5)", "conduction_bottom_at": "Γ", "least_direct_gap_eV": 5.06, "least_direct_gap_at": "Γ", "band_gap_with_spin_orbit_eV": 4.62}, "structure": {"cell": {"a": 5.157, "c": 15.826}, "sites": [["Rb", "2a", 0, 0, 0], ["K", "2a", 0, 0, 0.2773], ["Cd", "2a", 0, 0, 0.6378], ["Cl", "2a", 0, 0, 0.4737], ["Cl", "2a", 0, 0, 0.8015], ["Cl", "4b", 0, 0.5, 0.1418]], "relaxed_in": "r²SCAN+rVV10", "starting_structure": "a calculated one from the Alexandria database"}, "ground_state": {"method": "r²SCAN+rVV10", "program": "dft", "energy_above_hull_meV_per_atom": 37, "band_gap_eV": 3.89, "magnetic_order": "none"}, "notes_on_the_results": {"notes": ["Spin–orbit coupling doesn't change the gap in r²SCAN on this structure, and so is taken not to change HSE06's."], "on_the_method": {"known_error": "In our tests on ten ionic halides to which it gave 4 to 6 eV, HSE06 was 1.1 to 2.6 eV narrower than the measured band gap."}}, "run_times": {"this_property": ["HSE06 single point with band energies (7 atoms, 32 k-points, bands at 3 k-points): 21 s on 16 vCPUs (Intel Xeon).", "r²SCAN single point, 2 runs (7 atoms): 14 s (75 k-points) and 21 s (200 k-points) on 4 vCPUs (Intel Xeon).", "r²SCAN single point with band energies, 5 runs (7 atoms, 75 k-points): from 12 s (bands at 4 k-points) to 20 s (bands at 50 k-points) on 4 vCPUs (Intel Xeon), summing to 75 s.", "r²SCAN+SOC single point with band energies (7 atoms, 75 k-points, with a search for the band edges over many further k-points): 26 s on 16 vCPUs (Intel Xeon).", "Together these used 20 vCPU-minutes.", "Of these, the runs added for a study of the band edges with spin–orbit coupling (methods run: r²SCAN, r²SCAN+SOC) used 14 vCPU-minutes.", "A calculation may also rest on runs that weren't added for it."]}}